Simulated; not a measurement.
{"formula": "Ag", "space_group": "Fm-3m", "property": "sound speeds, the Debye temperature, and rough estimates of the thermal conductivity", "method": {"name": "Christoffel's equation for sound, starting from the crystal as relaxed in rev-vdW-DF2", "program": "VASP 6.6.1", "run_in": "rev-vdW-DF2", "by_quantity": ["Debye temperature, longitudinal speed of sound, transverse speed of sound: rev-vdW-DF2, from the elastic constants"], "in_general": "The elastic constants, from strained cells in the ground state's own method, give the speeds and the Debye temperature. Cahill's model gives the conductivity of a glass, and Slack's formula a rough one for the crystal, with no scattering calculated and the anharmonicity guessed from Poisson's ratio. In our test on 51 measured crystals, with r²SCAN's elastic constants, Slack's was typically off by a factor of 2.6, either way. The ground state's own program gives the stresses. Our own scripts fit the elastic constants to them, and apply the published formulas."}, "structure": {"cell": {"a": 4.103}, "sites": [["Ag", "4a", 0, 0, 0]], "relaxed_in": "rev-vdW-DF2", "starting_structure": "a measured one from the Crystallography Open Database"}, "values": {"longitudinal_sound_speed_of_a_polycrystal_in_km/s": 3.73, "shear_sound_speed_of_a_polycrystal_in_km/s": 1.71, "Debye_mean_of_the_sound_speeds_in_km/s": 1.9, "highest_sound_speed_in_any_direction_in_km/s": 3.99, "lowest_sound_speed_in_any_direction_in_km/s": 1.25, "acoustic_impedance_of_a_polycrystal_in_MRayl": 38.7, "Debye_temperature_from_the_elastic_constants_in_K": 219, "least_lattice_thermal_conductivity_at_300_K_by_Cahill's_model_in_W/(m_K)": 0.57, "lattice_thermal_conductivity_at_300_K_by_Slack's_formula_in_W/(m_K)": null}, "notes_on_the_results": {"notes": ["Sound, from the elastic constants by VASP's rev-vdW-DF2: in a polycrystal 3.73 km/s lengthwise and 1.71 in shear, from a bulk modulus of 104 GPa, a shear modulus of 30.4 GPa and a density of 10.37 g/cm³. Its acoustic impedance is 38.7 MRayl.", "The three waves' speeds in km/s are 3.48, 2.11 and 2.11 along a. Over all directions they range from 1.25 to 3.99.", "Debye temperature: 219 K, from a mean speed of 1.90 km/s, which is over the single crystal's directions and weights the slowest waves most.", "Cahill's model gives 0.57 W/(m K) at 300 K for the conductivity that its lattice would have as a glass, which is roughly the least that it could have.", "In rev-vdW-DF2 it is a metal, whose electrons carry and scatter heat, so Slack's estimate is left out."]}, "run_times": {"this_calculation": ["The learned potential PET-OMat, finite-difference Hessian to precondition DFT's relaxation, 2 runs (1 atom): 1 s each on 4 vCPUs (AMD EPYC).", "VASP, rev-vdW-DF2 relaxation in a fixed cell for the elastic constants, 2 runs (1 atom, 28×28×28 k-mesh, 1 step): 1.8 min each on 16 vCPUs (Intel Xeon).", "Together these used 58 vCPU-minutes."]}}